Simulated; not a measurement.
{"material": "amorphous SiO₂/largely crystalline HfO₂ with an oxide layer of 75% Sr and 25% La", "family": "dipole layers between amorphous silica and largely crystalline hafnia", "design": {"dopant": "La", "codopant": "Sr", "share": 75}, "added_cations_1e14_per_cm2": {"La": 1.81, "Sr": 5.44}, "method": "Learned potentials made this structure. NEP89 quenched the two films, and PET-MAD relaxed them, and then, with every mass set to 25 u, melted the middle of the stack at 5000 K, held it at 3200 K for 4.5 ps, cooled it to 1400 K in 9 ps and then to 100 K, and relaxed it. r²SCAN at 500 eV (PAW, Γ point, dipole correction) then relaxed it for up to 12 steps, towards 0.12 eV/Å. Atoms tagged 0 stayed where the potentials put them, and those tagged 2 moved as one body. The undoped stacks' and crystalline oxides' values were calculated beforehand in the DFT code, with the same PAW files. A threshold shift is the vacuum step of a blank, which is the same stack with a layer of HfO₂, less this stack's.", "check_against_measurements": "This method missed its check: for six elements, differences between mean shifts were 0.32 V off, where 0.25 was allowed and predicting no change gives 0.44. That supports a large change's direction, and not its size. The other quantities are unchecked. Measured with Sr alone, in other stacks: the most negative of five caps of unknown dose (Kirsch et al., Applied Physics Letters, 2008), whose shifts were 0.25 to 0.6 V in size (Sivasubramani et al., VLSI Symposium 2007).", "limits": "There is no silicon channel, gate metal or fixed charge, and the layer was put at the interface by hand. The potentials have no explicit long-range electrostatics. PET-MAD's energies favour large dipoles more than r²SCAN's do, so it probably exaggerates differences between layers. The slab's free faces can set its gap. The melt's height is fixed by an assumed volume for each oxide, which the added thickness mostly repeats.", "note": "This is one small glass. Its step scatters from glass to glass by 0.6 to 1.2 V, depending on the layer, so only the mean of many is a prediction. A state's shares are as the DFT code divides it among the atoms, and another division would give other shares.", "zero_of_the_shifts": "The blank only adds HfO₂ to HfO₂, which should shift nothing, yet its vacuum step lies 0.26 ± 0.05 V from that of the stack with no layer, for an unknown cause. So the zero of these shifts is unsure by about that much, and those from the blank were mostly more negative than the measured ones.", "threshold_shift_of_all_cells_V": {"mean": -1.017, "standard_error": 0.077, "cells": 128, "mean_from_the_stack_with_no_layer": -0.752}, "r2SCAN": {"vacuum_step_hafnia_less_silica_eV": 0.054, "slab_gap_eV": 4.164, "highest_filled_state_shares": {"O": 0.95, "Si": 0.0, "Hf": 0.05, "La": 0.0, "Sr": 0.0}, "lowest_empty_state_shares": {"O": 0.7, "Si": 0.25, "Hf": 0.01, "La": 0.01, "Sr": 0.04}, "threshold_shift_V": -1.638, "largest_force_left_eV_per_angstrom": 0.106, "dopants": {"La": {"effective_coordination_number": 4.85, "oxygen_bond_angstrom": 2.406, "share_of_its_oxygens_on_Si": 0.44, "share_of_its_oxygens_on_Hf": 0.56}, "Sr": {"effective_coordination_number": 5.62, "oxygen_bond_angstrom": 2.558, "share_of_its_oxygens_on_Si": 0.27, "share_of_its_oxygens_on_Hf": 0.8}}, "Si_O_Si_bridges": 43, "oxygens_on_one_Si": 10, "O_O_bonds": 0}, "structure_from_the_learned_potentials": {"cell_angstrom": [10.5, 10.5, 29.0], "elements": "O O Si O O O O Si O O O Si O O O Si O Si Si O O O O O O O Si O Si Si O O O Si O O Si O Si O Si O O O O Si O O Si O Si O O O O Si O O Si O O Si Si O O Si Si O Si Si O O O Hf O Hf O Hf Hf Hf Hf Hf O O O O O Hf O O O O O O O Hf O Hf O Hf O Hf O O Hf O Hf O Hf O O O Hf O O O O Hf O O O O O Hf O Hf Hf O O O Hf O Hf O O O O Hf O Hf O O O O O O La Sr O O O O O La Sr Sr Sr O Sr O Sr", "tags": "01110110011110011111010011011001010100000110011000001100011110110000110111122212122222121112121122212221112212111122212212121121121111112222212111111111111111111", "positions_angstrom": [[8.967, 6.445, 8.228], [10.371, 8.745, 12.294], [3.024, 3.752, 11.468], [3.718, 5.248, 11.61], [9.405, 0.626, 8.114], [8.278, 6.939, 12.927], [9.522, 4.889, 10.434], [9.169, 3.607, 6.359], [5.308, 5.463, 5.401], [3.899, 5.015, 14.639], [1.351, 0.77, 15.694], [7.345, 6.517, 11.713], [5.803, 6.889, 12.203], [7.286, 8.563, 7.992], [1.901, 3.538, 7.641], [0.483, 10.192, 12.095], [8.213, 0.096, 10.537], [2.058, 4.396, 8.964], [9.514, 10.404, 9.582], [2.799, 9.501, 9.747], [4.008, 9.13, 7.481], [3.685, 4.623, 9.061], [6.119, 5.39, 7.833], [0.86, 5.498, 8.902], [4.579, 10.404, 11.436], [7.299, 0.787, 12.986], [3.455, 10.267, 8.477], [8.66, 2.534, 11.391], [3.27, 9.465, 11.285], [6.698, 5.622, 6.282], [3.082, 10.198, 5.319], [0.236, 0.325, 10.594], [2.336, 0.606, 7.653], [10.37, 0.443, 15.091], [7.866, 4.524, 5.934], [0.022, 0.564, 13.407], [9.377, 0.523, 6.488], [7.292, 7.122, 5.926], [1.704, 3.716, 6.039], [3.676, 7.601, 5.186], [1.979, 0.696, 6.058], [2.136, 10.087, 12.258], [4.86, 6.798, 9.798], [3.804, 6.419, 7.365], [4.608, 0.813, 8.999], [2.928, 3.716, 14.379], [6.326, 1.812, 10.704], [8.884, 2.026, 6.035], [8.414, 7.812, 8.903], [9.402, 3.874, 7.945], [4.685, 5.792, 8.556], [0.396, 0.261, 5.91], [1.799, 3.726, 10.406], [2.3, 3.625, 12.882], [2.661, 4.949, 5.476], [9.754, 5.168, 8.85], [0.123, 4.007, 5.677], [9.6, 4.381, 13.03], [7.628, 1.293, 11.508], [3.638, 2.344, 14.714], [7.718, 7.312, 10.32], [7.172, 8.71, 6.358], [8.77, 4.104, 11.699], [3.936, 2.481, 11.116], [8.358, 9.813, 5.989], [4.127, 9.036, 5.864], [3.829, 6.07, 5.782], [2.122, 2.226, 5.482], [4.448, 6.664, 11.364], [4.85, 1.274, 10.555], [5.762, 9.239, 5.692], [9.633, 8.814, 9.222], [8.975, 3.462, 17.727], [4.601, 3.634, 18.356], [3.916, 7.545, 15.736], [3.896, 9.423, 22.28], [0.395, 5.542, 23.76], [2.143, 1.586, 23.383], [2.596, 5.962, 15.975], [7.392, 4.179, 22.29], [5.308, 0.018, 19.445], [2.145, 6.838, 23.388], [9.134, 5.589, 21.808], [7.396, 7.986, 23.814], [9.132, 0.338, 21.797], [0.394, 7.984, 23.81], [1.543, 8.533, 17.187], [0.394, 4.176, 22.285], [7.244, 9.705, 20.007], [2.363, 7.135, 19.425], [9.406, 8.446, 18.12], [5.647, 8.308, 21.999], [10.045, 9.336, 15.354], [2.143, 5.588, 21.804], [10.142, 5.828, 19.331], [10.372, 7.491, 16.528], [7.392, 2.734, 23.812], [7.394, 9.425, 22.28], [9.141, 3.062, 21.996], [8.064, 4.986, 18.55], [9.143, 8.308, 21.996], [0.393, 9.424, 22.281], [7.389, 0.292, 23.754], [0.81, 3.548, 20.023], [7.412, 8.8, 18.086], [0.364, 8.917, 20.226], [9.14, 1.588, 23.382], [5.642, 3.062, 21.998], [2.029, 9.169, 19.003], [5.646, 5.59, 21.806], [3.804, 9.411, 20.203], [6.493, 0.116, 17.658], [2.31, 2.117, 19.898], [4.317, 10.468, 15.3], [3.896, 0.289, 23.753], [2.146, 3.059, 21.993], [0.394, 2.732, 23.805], [9.458, 7.478, 19.994], [5.641, 0.339, 21.794], [3.895, 7.983, 23.81], [7.601, 3.995, 20.157], [2.144, 8.309, 21.996], [3.449, 7.908, 11.778], [5.646, 6.838, 23.393], [3.43, 5.234, 17.692], [3.198, 1.381, 16.463], [5.642, 1.584, 23.383], [6.812, 8.461, 16.072], [3.571, 4.29, 20.079], [0.386, 0.291, 23.753], [4.916, 9.059, 16.531], [1.283, 0.645, 19.183], [1.735, 5.324, 19.092], [7.6, 7.028, 19.326], [5.004, 2.34, 16.926], [3.658, 10.304, 17.814], [7.391, 5.542, 23.77], [9.143, 6.839, 23.392], [3.891, 2.731, 23.812], [3.894, 4.175, 22.287], [2.141, 0.336, 21.8], [7.332, 3.699, 15.087], [3.894, 5.541, 23.762], [1.079, 6.945, 14.859], [0.971, 5.842, 17.234], [2.628, 2.724, 17.969], [6.637, 1.696, 15.317], [4.849, 6.689, 19.806], [5.418, 8.431, 18.406], [4.438, 1.832, 19.656], [7.317, 4.882, 11.594], [6.122, 4.929, 17.93], [1.68, 4.116, 15.336], [9.628, 3.922, 15.538], [6.317, 5.838, 15.381], [9.276, 1.966, 19.642], [0.269, 6.411, 12.531], [9.165, 1.408, 15.51], [8.229, 9.142, 13.674], [8.8, 6.136, 16.493], [2.231, 9.109, 14.634]]}, "structure_after_r2SCAN": {"cell_angstrom": [10.5, 10.5, 29.0], "elements": "O O Si O O O O Si O O O Si O O O Si O Si Si O O O O O O O Si O Si Si O O O Si O O Si O Si O Si O O O O Si O O Si O Si O O O O Si O O Si O O Si Si O O Si Si O Si Si O O O Hf O Hf O Hf Hf Hf Hf Hf O O O O O Hf O O O O O O O Hf O Hf O Hf O Hf O O Hf O Hf O Hf O O O Hf O O O O Hf O O O O O Hf O Hf Hf O O O Hf O Hf O O O O Hf O Hf O O O O O O La Sr O O O O O La Sr Sr Sr O Sr O Sr", "tags": "01110110011110011111010011011001010100000110011000001100011110110000110111122212122222121112121122212221112212111122212212121121121111112222212111111111111111111", "positions_angstrom": [[8.967, 6.445, 8.228], [10.412, 8.782, 12.199], [3.055, 3.744, 11.445], [3.73, 5.252, 11.552], [9.405, 0.626, 8.114], [8.32, 6.967, 12.928], [9.527, 4.897, 10.415], [9.169, 3.607, 6.359], [5.308, 5.463, 5.401], [4.076, 5.063, 14.482], [1.552, 0.842, 15.581], [7.386, 6.526, 11.723], [5.835, 6.871, 12.184], [7.286, 8.563, 7.992], [1.901, 3.538, 7.641], [0.549, 10.221, 12.038], [8.268, 0.099, 10.531], [2.059, 4.395, 8.966], [9.555, 10.395, 9.571], [2.825, 9.475, 9.735], [4.008, 9.13, 7.481], [3.689, 4.618, 9.039], [6.119, 5.39, 7.833], [0.86, 5.498, 8.902], [4.638, 10.391, 11.41], [7.377, 0.797, 12.967], [3.455, 10.267, 8.477], [8.702, 2.552, 11.388], [3.324, 9.462, 11.265], [6.698, 5.622, 6.282], [3.082, 10.198, 5.319], [0.304, 0.341, 10.527], [2.336, 0.606, 7.653], [10.563, 0.488, 15.018], [7.866, 4.524, 5.934], [0.115, 0.62, 13.327], [9.377, 0.523, 6.488], [7.292, 7.122, 5.926], [1.704, 3.716, 6.039], [3.676, 7.601, 5.186], [1.979, 0.696, 6.058], [2.196, 10.104, 12.216], [4.87, 6.81, 9.78], [3.804, 6.419, 7.365], [4.608, 0.813, 8.999], [3.109, 3.75, 14.31], [6.376, 1.797, 10.677], [8.884, 2.026, 6.035], [8.414, 7.812, 8.903], [9.402, 3.874, 7.945], [4.685, 5.792, 8.556], [0.396, 0.261, 5.91], [1.822, 3.693, 10.39], [2.358, 3.623, 12.866], [2.661, 4.949, 5.476], [9.754, 5.168, 8.85], [0.123, 4.007, 5.677], [9.72, 4.426, 12.985], [7.685, 1.301, 11.49], [3.854, 2.386, 14.604], [7.728, 7.316, 10.318], [7.172, 8.71, 6.358], [8.831, 4.12, 11.706], [3.986, 2.489, 11.084], [8.358, 9.813, 5.989], [4.127, 9.036, 5.864], [3.829, 6.07, 5.782], [2.122, 2.226, 5.482], [4.478, 6.661, 11.353], [4.893, 1.272, 10.546], [5.762, 9.239, 5.692], [9.645, 8.808, 9.19], [9.212, 3.552, 17.652], [4.846, 3.736, 18.248], [4.16, 7.603, 15.626], [4.162, 9.561, 22.159], [0.66, 5.68, 23.639], [2.409, 1.724, 23.263], [2.838, 6.019, 15.87], [7.657, 4.317, 22.169], [5.574, 0.142, 19.33], [2.41, 6.977, 23.267], [9.4, 5.727, 21.688], [7.662, 8.125, 23.694], [9.398, 0.476, 21.676], [0.66, 8.123, 23.69], [1.781, 8.631, 17.086], [0.659, 4.314, 22.165], [7.511, 9.837, 19.875], [2.664, 7.245, 19.291], [9.641, 8.537, 18.009], [5.913, 8.446, 21.879], [10.276, 9.376, 15.256], [2.409, 5.726, 21.684], [10.423, 5.964, 19.242], [10.618, 7.554, 16.467], [7.657, 2.872, 23.692], [7.659, 9.563, 22.16], [9.406, 3.2, 21.876], [8.307, 5.101, 18.439], [9.409, 8.447, 21.876], [0.658, 9.562, 22.161], [7.654, 0.43, 23.634], [1.072, 3.66, 19.914], [7.665, 8.928, 17.966], [0.635, 8.992, 20.103], [9.405, 1.726, 23.262], [5.908, 3.2, 21.878], [2.298, 9.266, 18.902], [5.911, 5.729, 21.686], [4.073, 9.538, 20.083], [6.73, 0.242, 17.533], [2.56, 2.215, 19.803], [4.508, 10.522, 15.2], [4.161, 0.427, 23.632], [2.411, 3.197, 21.873], [0.66, 2.87, 23.685], [9.692, 7.585, 19.908], [5.907, 0.477, 21.674], [4.16, 8.121, 23.69], [7.847, 4.116, 20.044], [2.41, 8.447, 21.875], [3.496, 7.913, 11.772], [5.911, 6.976, 23.272], [3.698, 5.323, 17.569], [3.406, 1.462, 16.377], [5.908, 1.723, 23.262], [7.062, 8.591, 15.931], [3.828, 4.413, 19.961], [0.652, 0.429, 23.632], [5.147, 9.124, 16.414], [1.532, 0.752, 19.078], [2.005, 5.434, 19.001], [7.855, 7.129, 19.194], [5.203, 2.442, 16.808], [3.907, 10.389, 17.696], [7.656, 5.68, 23.65], [9.408, 6.977, 23.272], [4.156, 2.869, 23.692], [4.16, 4.313, 22.166], [2.407, 0.474, 21.68], [7.572, 3.754, 15.005], [4.16, 5.679, 23.641], [1.307, 7.001, 14.765], [1.233, 5.935, 17.145], [2.874, 2.819, 17.876], [6.848, 1.755, 15.281], [5.13, 6.802, 19.684], [5.686, 8.541, 18.281], [4.69, 1.947, 19.544], [7.371, 4.888, 11.629], [6.382, 5.018, 17.792], [1.917, 4.135, 15.337], [9.86, 3.96, 15.49], [6.569, 5.885, 15.276], [9.533, 2.065, 19.532], [0.357, 6.476, 12.537], [9.367, 1.438, 15.482], [8.35, 9.179, 13.695], [9.042, 6.19, 16.406], [2.443, 9.173, 14.586]]}, "run_times": ["melt and quench of 2 cells with the learned potential PET-MAD, 64 runs (161 atoms): 2,054 to 5,359 s each on 4 vCPUs (AMD EPYC, Intel Xeon).", "r²SCAN relaxation, 128 runs (161 atoms): 134 to 1,491 s each on 16 vCPUs (AMD EPYC, Intel Xeon).", "HSE06 single point, 4 runs (161 atoms): 350 to 534 s each on 16 vCPUs (AMD EPYC)."]}